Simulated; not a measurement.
{"material": "amorphous Si₇₉Ca₂₁ oxynitride with 32% N", "family": "silicate glasses and oxynitrides", "design": {"base": "Si", "second": "Ca", "second_percent": 21, "third": null, "third_percent": 0, "fourth": null, "fourth_percent": 0, "nitrogen": 32}, "nominal_atomic_percent": {"Ca": 8.26, "N": 19.42, "O": 41.26, "Si": 31.06}, "method": "One cell of this glass, which learned potentials quenched from the melt and DFT then relaxed. One cell's values scatter about the glass's. Springs kept the hot anions from pairing. So fast a quench leaves more disorder than a real glass has, and the composition may really crystallise or unmix. VASP then calculated the cells in r²SCAN+rVV10 at one k-point, without spin. A learned potential proposes how the ions follow a strain or a field, and directions in which it slides are pinned. That can leave one cell's modulus a fifth too high. The moduli are Voigt's averages, an upper bound. Neighbours are counted within 1.32 times the cation's usual distance to its three nearest anions, and their means are over the cations. The mean bond length averages each kind of bond's median. The formation energy is from the elements' crystals and molecules, with no correction. The electrons' responses are plain r²SCAN's. The spectrum is of independent electrons on a finer mesh, with the empty bands raised by HSE06's shift. Tauc's line is fitted where α is 30,000 to 200,000 per cm, and no gap is given where it ends well below the cells' lowest transitions. The index is at 633 nm, from ε∞ in a finite field, with that spectrum's dispersion.", "check_against_measurements": {"summary": "Against measurements on dense films and bulk glasses of oxides and oxynitrides, this method's mean error, and its root-mean-square error in a change, were: density 1% low and 5% (45 cases); Young's modulus 18% low and 21% (29 cases); index 1% high and 3% (34 cases); dielectric constant κ 3% low and 37% (76 cases); Tauc gap 13% low and 23% (31 cases, and 1 with no value). Over amorphous materials of all sorts, they were 1% high and 2% for 50 bond lengths, and 1% high and 13% for 53 coordination numbers. No formation energy or thermal conductivity was compared.", "properties": {"density": {"bar": "met", "least_change_taken_as_resolved": "12%"}, "Young's modulus": {"bar": "missed, with an error in a change of 21% (23% among films), against a bar of 11% and 64% for predicting no change", "least_change_taken_as_resolved": "26%"}, "refractive index": {"bar": "missed, with an error in a change of 4.1% among films, against a bar of 3.5% and 19% for predicting no change", "least_change_taken_as_resolved": "7%"}, "dielectric constant κ": {"bar": "missed, with an error in a change of 37% (45% among films), against a bar of 15% and 90% for predicting no change", "least_change_taken_as_resolved": "57%"}, "Tauc gap": {"bar": "missed, with an error in a change of 23%, against a bar of 9% and 39% for predicting no change", "least_change_taken_as_resolved": "26%"}, "mean bond length": {"bar": "missed, with an error in a change of 2.7% among films, against a bar of 2% and 22% for predicting no change", "least_change_taken_as_resolved": "4%"}, "mean coordination number": {"bar": "missed, with an error in a change of 13% (15% among films), against a bar of 10% and 69% for predicting no change", "least_change_taken_as_resolved": "17%"}}}, "atoms_in_the_cell": {"Ca": 9, "N": 20, "O": 43, "Si": 32}, "density_g_per_cm3": 2.719, "youngs_modulus_gpa": 93.71, "mean_coordination": 4.488, "mean_bond_length_angstrom": 1.92, "formation_energy_ev_per_atom": -2.41, "static_dielectric_constant": 7.9, "refractive_index": 1.711, "tauc_gap_ev": 5.273, "bulk_modulus_gpa": 63.766, "shear_modulus_gpa": 37.332, "electronic_dielectric_constant": 2.87, "hse06_gap_between_levels_at_gamma_ev": 4.406, "failures": [], "structure_from_the_learned_potential": {"cubic_cell_side_angstrom": 11.099, "positions_angstrom": {"Ca": [[0.993, 5.626, 4.144], [4.491, 7.08, 9.303], [6.368, 0.942, 1.593], [4.763, 5.901, 4.485], [0.312, 8.445, 9.032], [4.412, 1.836, 9.04], [9.948, 10.562, 0.525], [8.992, 10.759, 6.128], [3.25, 2.869, 3.499]], "N": [[1.423, 4.223, 10.244], [8.665, 1.492, 7.713], [2.242, 9.595, 5.089], [2.088, 1.556, 11.059], [7.406, 9.773, 7.712], [10.164, 7.88, 1.784], [9.428, 7.568, 7.994], [6.598, 4.814, 10.494], [2.946, 10.081, 10.709], [2.403, 3.598, 7.81], [1.262, 9.758, 2.297], [9.734, 10.216, 3.202], [0.796, 7.483, 6.637], [3.927, 5.914, 0.404], [4.544, 8.19, 4.229], [1.079, 5.819, 1.506], [4.854, 5.242, 7.358], [2.342, 6.387, 8.638], [7.798, 0.983, 3.729], [10.556, 6.251, 10.62]], "O": [[6.557, 7.279, 7.764], [7.723, 10.376, 0.582], [2.248, 0.863, 8.52], [8.115, 8.189, 5.781], [1.709, 0.973, 3.828], [5.556, 8.907, 10.855], [5.225, 0.511, 10.724], [9.707, 6.039, 5.669], [6.819, 2.462, 5.895], [0.146, 8.17, 4.246], [10.505, 3.678, 0.831], [10.276, 1.454, 4.543], [2.622, 5.637, 5.972], [2.632, 3.741, 1.471], [8.902, 3.616, 9.474], [3.531, 8.459, 1.678], [0.072, 5.222, 7.825], [1.16, 1.647, 6.259], [7.618, 5.002, 7.808], [1.229, 8.229, 0.176], [7.467, 7.758, 1.133], [9.819, 1.394, 1.887], [8.329, 6.921, 3.527], [9.591, 1.515, 10.477], [4.722, 9.896, 8.713], [3.72, 10.6, 3.105], [7.951, 2.938, 0.986], [5.886, 9.627, 2.207], [5.843, 4.334, 1.639], [4.935, 10.011, 6.171], [6.952, 5.878, 5.508], [10.933, 9.951, 6.403], [0.427, 10.551, 9.987], [6.484, 2.894, 8.605], [5.868, 0.803, 7.552], [1.04, 3.42, 4.264], [3.122, 5.494, 3.155], [5.419, 2.101, 3.485], [8.443, 5.461, 1.514], [4.016, 3.539, 5.43], [3.502, 7.982, 6.815], [0.033, 2.349, 8.515], [4.158, 3.391, 10.622]], "Si": [[2.169, 10.519, 3.618], [10.831, 9.047, 2.92], [2.281, 9.21, 0.954], [4.991, 4.668, 0.192], [9.571, 2.186, 8.917], [3.842, 8.978, 5.538], [6.741, 9.169, 0.877], [7.956, 8.219, 7.477], [4.63, 10.183, 10.328], [9.404, 0.713, 3.351], [0.238, 4.906, 0.153], [10.421, 6.533, 7.124], [2.775, 5.441, 1.577], [6.384, 5.781, 7.097], [1.826, 0.261, 10.092], [1.507, 4.916, 8.685], [0.196, 7.095, 0.745], [6.662, 1.896, 4.41], [9.505, 2.462, 0.716], [7.406, 4.149, 9.143], [0.727, 8.903, 5.649], [7.327, 4.462, 0.936], [8.644, 7.032, 1.951], [7.091, 1.891, 7.437], [2.331, 6.871, 7.048], [8.321, 6.748, 5.109], [4.469, 9.116, 2.863], [3.551, 4.371, 6.691], [0.709, 1.949, 4.742], [2.493, 3.115, 11.059], [1.449, 2.112, 7.758], [5.832, 10.246, 7.527]]}}, "structure_relaxed_by_dft": {"cubic_cell_side_angstrom": 11.08, "positions_angstrom": {"Ca": [[0.996, 5.632, 4.144], [4.478, 7.068, 9.292], [6.344, 0.961, 1.572], [4.766, 5.882, 4.459], [0.322, 8.378, 9.045], [4.416, 1.847, 9.009], [9.926, 10.528, 0.485], [8.963, 10.72, 6.091], [3.235, 2.868, 3.494]], "N": [[1.423, 4.211, 10.234], [8.66, 1.499, 7.682], [2.237, 9.585, 5.083], [2.086, 1.538, 11.031], [7.391, 9.761, 7.722], [10.136, 7.882, 1.775], [9.407, 7.549, 7.993], [6.594, 4.807, 10.478], [2.941, 10.05, 10.682], [2.405, 3.589, 7.798], [1.254, 9.747, 2.294], [9.699, 10.193, 3.251], [0.791, 7.468, 6.631], [3.922, 5.903, 0.409], [4.539, 8.173, 4.228], [1.074, 5.808, 1.515], [4.844, 5.231, 7.373], [2.336, 6.38, 8.633], [7.77, 1.006, 3.695], [10.548, 6.251, 10.601]], "O": [[6.541, 7.26, 7.768], [7.716, 10.363, 0.583], [2.262, 0.847, 8.49], [8.095, 8.183, 5.789], [1.692, 0.979, 3.814], [5.55, 8.896, 10.824], [5.213, 0.519, 10.7], [9.682, 6.028, 5.664], [6.796, 2.47, 5.874], [0.152, 8.152, 4.24], [10.496, 3.666, 0.84], [10.242, 1.472, 4.531], [2.627, 5.629, 5.965], [2.624, 3.729, 1.472], [8.903, 3.607, 9.467], [3.531, 8.444, 1.673], [0.072, 5.211, 7.819], [1.164, 1.644, 6.24], [7.619, 4.989, 7.782], [1.23, 8.209, 0.187], [7.436, 7.734, 1.132], [9.808, 1.365, 1.872], [8.308, 6.918, 3.525], [9.592, 1.5, 10.451], [4.699, 9.892, 8.687], [3.713, 10.584, 3.1], [7.945, 2.925, 0.979], [5.876, 9.616, 2.201], [5.847, 4.33, 1.653], [4.938, 10.007, 6.149], [6.93, 5.874, 5.499], [10.905, 9.944, 6.39], [0.43, 10.511, 9.943], [6.48, 2.892, 8.596], [5.859, 0.814, 7.528], [1.031, 3.432, 4.258], [3.114, 5.481, 3.157], [5.387, 2.105, 3.455], [8.443, 5.446, 1.521], [4.022, 3.538, 5.415], [3.491, 7.984, 6.813], [0.049, 2.344, 8.506], [4.16, 3.375, 10.61]], "Si": [[2.159, 10.508, 3.612], [10.799, 9.041, 2.925], [2.279, 9.2, 0.957], [4.989, 4.659, 0.201], [9.566, 2.177, 8.893], [3.839, 8.971, 5.531], [6.728, 9.156, 0.871], [7.934, 8.206, 7.491], [4.618, 10.17, 10.302], [9.375, 0.715, 3.343], [0.236, 4.898, 0.154], [10.399, 6.519, 7.118], [2.769, 5.429, 1.575], [6.37, 5.766, 7.091], [1.827, 0.245, 10.055], [1.507, 4.902, 8.677], [0.192, 7.085, 0.76], [6.627, 1.897, 4.39], [9.502, 2.445, 0.709], [7.409, 4.146, 9.127], [0.725, 8.891, 5.647], [7.327, 4.453, 0.934], [8.628, 7.025, 1.95], [7.085, 1.896, 7.414], [2.33, 6.863, 7.043], [8.298, 6.745, 5.104], [4.464, 9.101, 2.862], [3.554, 4.36, 6.684], [0.696, 1.956, 4.731], [2.488, 3.098, 11.043], [1.457, 2.106, 7.74], [5.821, 10.238, 7.514]]}}, "run_times": ["melt and quench on the learned potential PET-MAD-S 1.6, 6 runs (102 to 104 atoms): 4,209 to 10,156 s each on 4 vCPUs (AMD EPYC, Intel Xeon).", "r²SCAN+rVV10 relaxation in VASP, 6 runs (102 to 104 atoms): 443 to 1,367 s each on 16 vCPUs (AMD EPYC, Intel Xeon).", "r²SCAN response to a field in VASP, 4 runs (102 to 104 atoms): 739 to 1,281 s each on 16 vCPUs (AMD EPYC, Intel Xeon).", "r²SCAN+rVV10 force constants in VASP, 4 runs (102 to 104 atoms): 474 to 710 s each on 16 vCPUs (AMD EPYC, Intel Xeon).", "r²SCAN+rVV10 elastic constants in VASP, 6 runs (102 to 104 atoms): 681 to 1,133 s each on 16 vCPUs (AMD EPYC, Intel Xeon).", "HSE06 levels in VASP, 4 runs (102 to 104 atoms): 100 to 192 s each on 16 vCPUs (AMD EPYC, Intel Xeon).", "r²SCAN optical spectrum in VASP, 4 runs (102 to 104 atoms): 403 to 828 s each on 16 vCPUs (AMD EPYC, Intel Xeon)."]}